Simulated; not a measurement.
{"formula": "CaGaBi2", "space_group": "P4/nmm", "property": "plasma frequency and Fermi velocity", "method": {"name": "r²SCAN+rVV10", "program": "The DFT code and BoltzTraP2 26.3.1", "known_error": "In our tests on 28 metals, its plasma frequencies missed the measured ones by 13% in the median and were mostly too high, most of all in the magnets Fe and FeSn, at 1.7 and 2.6 times the measured."}, "notes": ["BoltzTraP2 interpolated the bands from 600 irreducible k-points. The sums over the Fermi surface are at 300 K, without spin–orbit coupling. The plasma frequency is Drude's, unscreened. All electrons are taken to have one mean free path λ, which isn't calculated. Correlations that make electrons heavier are left out."], "structure": {"origin_choice": 2, "cell": {"a": 4.753, "c": 9.834}, "sites": [["Ca", "2c", 0.25, 0.25, 0.2555], ["Ga", "2a", 0.75, 0.25, 0], ["Bi", "2b", 0.75, 0.25, 0.5], ["Bi", "2c", 0.25, 0.25, 0.8239]], "relaxed_in": "r²SCAN+rVV10", "starting_structure": "a calculated one from the Alexandria database"}, "values": {"plasma_frequency_eV": 5.47, "rms_fermi_velocity_1e5_m_per_s": 10.3, "resistivity_times_mean_free_path_1e-16_ohm_m2": 18.3, "lowest_plasma_frequency_eV": 1.85, "highest_plasma_frequency_eV": 6.58, "resistivity_times_mean_free_path_along_best_axis_1e-16_ohm_m2": 12.9, "resistivity_times_mean_free_path_along_worst_axis_1e-16_ohm_m2": 111}, "ground_state": {"method": "r²SCAN+rVV10", "program": "dft", "energy_above_hull_meV_per_atom": 106, "magnetic_order": "none"}, "notes_on_the_results": {"notes": ["The plasma frequency is 6.58 eV in the ab plane and 1.85 along c, with a root mean square of 5.47. On their own k-mesh, these sums have 0.30 states per eV and atom at the Fermi level.", "The resistivity times λ is 12.9 × 10⁻¹⁶ Ω m² in the ab plane and 111 along c, with a harmonic mean of 18.3."]}, "run_times": {"this_property": ["r²SCAN+rVV10 single point with band energies (8 atoms, 192 k-points, bands at 50 k-points): 9 s on 4 vCPUs (AMD EPYC).", "r²SCAN+rVV10 single point with band energies, 6 runs (8 atoms, 192 k-points): from 11 s (bands at 243 k-points) to 49 s (bands at 600 k-points) on 16 vCPUs, summing to 2.3 min.", "BoltzTraP2, band interpolation and Boltzmann transport, 4 runs (8 atoms, 5 bands): from 6 s (50 irreducible k-points) to 8 s (600 irreducible k-points) on 4 vCPUs (AMD EPYC), summing to 28 s.", "Together these used 40 vCPU-minutes."]}}